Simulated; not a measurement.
{"step": "H in the O vacancy + H on a nearby anion → the vacancy + H₂, in a cell of charge +2", "site": "a vacancy of O", "place": "0.3 Å into the amorphous SiO₂ from interface 1, amorphous La₂O₃ under amorphous SiO₂", "stack": "amorphous La₂O₃ on amorphous SiO₂", "series": ["the reactions of one O vacancy (at O42, a vacancy of O) in a stack of amorphous La₂O₃ on amorphous SiO₂, by the reagent", "the step H in the O vacancy + H on a nearby anion → the vacancy + H₂, in a cell of charge +2, at the O vacancy of amorphous SiO₂ in a stack of amorphous La₂O₃ on amorphous SiO₂, by its depth at interface 1, amorphous La₂O₃ under amorphous SiO₂"], "model": "The clean cell has 195 atoms and is 11.0 × 11.0 Å in the plane. It repeats 13 Å of amorphous La₂O₃ and 13 Å of amorphous SiO₂, with no vacuum. The periodic stack has 13 Å of amorphous La₂O₃ and 13 Å of amorphous SiO₂, with two abrupt interfaces and no hydrogen. Both glasses were melted and quenched together, with walls to keep their cations from mixing, on the learned potential NEP89, and then annealed on the learned potential PET-MAD, while a restraint kept the layers from polarising along the normal. This one was chosen from 8 that r²SCAN relaxed, by their energies, gaps, built-in fields and odd coordinations. r²SCAN aged it by keeping whichever of 280 local disturbances lowered it, and relaxed its atoms and its period at a fixed area. It is one model of many possible local structures.", "method": "Plane-wave PAW DFT in our DFT code, with waves that fade out about a cutoff of 510 eV and end at 561, the one k-point (¼, ¼, ¼) and 0.01 eV of Gaussian smearing. A model of springs sketched routes for this step, with its possible partners and the sides from which they meet. A learned potential followed those, and proposed 4 routes. The meta-GGA r²SCAN took a single point at each one's top, and relaxed the ends of each, with all atoms free in a fixed lattice. It ran a climbing-image nudged elastic band of five inner images on 3 of them, and the one with about the lowest top is given, with a preference for the named bonds and for low ends. The screened hybrid HSE06 then relaxed that route's ends and band again. The values in the double range-separated hybrid HISS are single points on HSE06's structures. A charge's periodic images are removed by this study's own solution of Komsa and Pasquarello's model for layered dielectrics. A band edge is the bulk's in the same functional, lined up by the potential in its layer. Every functional's start, top and end were solved with a search for lower electronic states. This is one step at one site of one model, and another mechanism can be lower. The energies have no vibrations, tunnelling or temperature.", "known_errors": "Against 10 measured activation energies of H₂'s reaction with dangling bonds and of the H's loss, with zero-point terms, HSE06 was 0.35 eV off on average (16% of their size). That missed our marks, but beat predicting no change between like cases. The others' mean misses were: HISS 0.36 eV (17%), r²SCAN 0.39 eV (18%). At the Si and Ge of a channel, its barriers counted from H₂ in the gas were on average 0.33 eV too low (21%), and its energies to free an H atom 0.48 eV too high (18%). Some of the measured barriers count from H₂ dissolved in the oxide, which could move that first error by 0.1 eV (6%) either way. Those are all in Si, SiGe, SiC or SiO₂, and no other material's, passivant's or step's energy was checked. In 162 cases drawn at random, a wider search from another seed found a top over 0.1 eV lower in r²SCAN for 11, by up to 1.05 eV (65% of its barrier). In 124 cases, VASP's r²SCAN barrier on the same structures differed by 0.01 eV on average (0.9%).", "notes": ["In HSE06 and r²SCAN the end reacted as it relaxed, so it was relaxed again with Si110–H196, La7–H196 and La25–H196 held apart, at about a learned potential's distance. It is no minimum, and energies that count from it depend on that distance.", "In HSE06 the end's H₂ is stretched, so it is bound to the site and not free.", "In HSE06 and r²SCAN the program warned that the band's barrier is doubtful.", "In HSE06 and r²SCAN no point of the path is higher than its end, which stands for the top.", "In r²SCAN another route's start, with the reactants placed otherwise, lies 1.14 eV under this one's, so the barrier from there is that much higher."], "conventions": "The reaction energy is the end's less the start's. Each is this route's own local minimum, with the reactants or the products side by side, and their lowest form can lie well under it. Atoms keep their numbers in the clean stack, but for added ones and the site's own H, which follow those, and z runs across the layers. Each near atom is given in one periodic image, so a bond may cross the cell's edge. An IAO charge is an atom's charge in our DFT code's intrinsic atomic orbitals. This thin cell's gap is wider than the bulk's, so it can hold a carrier on atoms that it would leave in a thick layer.", "bonds_in_HSE06": {"broken": ["Si110–H196", "O186–H197"], "formed": ["La25–H197", "H196–H197"]}, "barrier_eV": {"HSE06": 1.86, "HISS": 1.93, "r²SCAN": 1.78}, "reverse_barrier_eV": {"HSE06": 0.0, "HISS": 0.0, "r²SCAN": 0.0}, "reaction_energy_eV": {"HSE06": 1.86, "HISS": 1.93, "r²SCAN": 1.78}, "agreement_of_the_functionals": {"spread_of_the_barrier": "0.15 eV, or 8% of HSE06's barrier", "all_give_the_reaction_energy_one_sign": true}, "paths": {"HSE06": {"distance_along_it_angstrom": [0.0, 0.38, 0.74, 1.21, 1.62, 2.02, 2.42], "uncorrected_energy_eV": [0.0, 0.0, 0.03, 0.23, 1.06, 1.7, 1.82], "lengths_angstrom": {"La25–H196": [2.99, 2.99, 3.03, 3.06, 2.98, 2.9, 2.74], "La25–H197": [3.06, 3.06, 3.0, 2.84, 2.76, 2.76, 2.73], "Si110–H196": [1.51, 1.51, 1.51, 1.53, 1.68, 1.93, 2.34], "O186–H197": [0.96, 0.96, 0.96, 0.98, 1.19, 1.64, 1.89], "H196–H197": [1.93, 1.92, 1.77, 1.47, 1.07, 0.83, 0.78]}}, "r²SCAN": {"distance_along_it_angstrom": [0.0, 0.37, 0.7, 1.12, 1.47, 1.81, 2.19], "uncorrected_energy_eV": [0.0, 0.02, 0.11, 0.44, 1.26, 1.63, 1.74], "lengths_angstrom": {"La25–H196": [2.97, 3.01, 3.04, 3.04, 2.96, 2.89, 2.74], "La25–H197": [3.04, 3.0, 2.9, 2.77, 2.74, 2.74, 2.73], "Si110–H196": [1.51, 1.51, 1.52, 1.55, 1.72, 1.95, 2.34], "O186–H197": [0.97, 0.97, 0.97, 1.01, 1.32, 1.69, 1.93], "H196–H197": [1.99, 1.82, 1.61, 1.31, 0.99, 0.82, 0.77]}}}, "hydrogen's_vibrations_in_r²SCAN": {"moving_atoms_with_all_others_held": ["H196", "H197"], "harmonic_modes_per_cm": {"start": [656, 688, 874, 1042, 2052, 3619], "top": [278, 375, 554, 949, 978, 3897], "end": [278, 375, 554, 949, 978, 3897]}, "zero_point_energy_to_add_eV": {"barrier": {"H": -0.118, "D": -0.083}, "reverse_barrier": {"H": 0.0, "D": 0.0}, "reaction_energy": {"H": -0.118, "D": -0.083}}}, "electrons_in_HSE06": {"gap of amorphous La₂O₃, eV": 4.72, "start": {"iao_charges": {"H196": -0.26, "H197": 0.39, "Si110": 1.63, "La7": 1.15, "La25": 1.17, "O186": -0.77}, "localised orbitals over the valence edge of amorphous La₂O₃": [{"eV": 4.95, "spin": "both", "filling": 0.0, "largest_shares": {"H197": 0.13, "La25": 0.1, "H196": 0.1, "La7": 0.06}}]}, "top": {"iao_charges": {"H196": -0.03, "H197": 0.1, "Si110": 1.85, "La7": 1.14, "La25": 1.17, "O186": -0.92}, "localised orbitals over the valence edge of amorphous La₂O₃": [{"eV": 3.96, "spin": "both", "filling": 0.0, "largest_shares": {"Si110": 0.4, "O162": 0.11, "O78": 0.09, "O165": 0.09}}]}, "end": {"iao_charges": {"H196": -0.03, "H197": 0.1, "Si110": 1.85, "La7": 1.14, "La25": 1.17, "O186": -0.92}, "localised orbitals over the valence edge of amorphous La₂O₃": [{"eV": 3.96, "spin": "both", "filling": 0.0, "largest_shares": {"Si110": 0.4, "O162": 0.11, "O78": 0.09, "O165": 0.09}}]}}, "ends_in_HSE06": {"start": [{"atom": "H196", "bonds_angstrom": {"Si110": 1.511, "La7": 2.64}, "bond_angles_degrees": [121.5]}, {"atom": "H197", "bonds_angstrom": {"O186": 0.961}}, {"atom": "Si110", "bonds_angstrom": {"H196": 1.511, "O162": 1.597, "O78": 1.606, "O165": 1.632}, "bond_angles_degrees": [102.8, 103.9, 104.9, 109.7, 116.4, 117.2]}, {"atom": "La7", "bonds_angstrom": {"O177": 2.14, "O70": 2.333, "O151": 2.459, "O84": 2.536, "H196": 2.64, "O187": 2.908, "O166": 2.945}}, {"atom": "La25", "bonds_angstrom": {"O74": 2.163, "O167": 2.328, "O166": 2.446, "O64": 2.504, "O140": 2.525, "O186": 2.965}}, {"atom": "O186", "bonds_angstrom": {"H197": 0.961, "Si125": 1.71, "La5": 2.558, "La25": 2.965}, "bond_angles_degrees": [85.1, 86.4, 95.1, 109.1, 120.3, 162.1]}], "end": [{"atom": "H196", "bonds_angstrom": {"H197": 0.776, "La7": 2.599}, "bond_angles_degrees": [113.4]}, {"atom": "H197", "bonds_angstrom": {"H196": 0.776, "La25": 2.735}, "bond_angles_degrees": [82.3]}, {"atom": "Si110", "bonds_angstrom": {"O78": 1.559, "O165": 1.57, "O162": 1.574}, "bond_angles_degrees": [118.3, 120.5, 121.2]}, {"atom": "La7", "bonds_angstrom": {"O177": 2.137, "O70": 2.299, "O151": 2.458, "O84": 2.53, "H196": 2.599, "O187": 2.894, "O166": 3.008}}, {"atom": "La25", "bonds_angstrom": {"O74": 2.166, "O167": 2.329, "O166": 2.465, "O140": 2.534, "O64": 2.545, "H197": 2.735, "O186": 2.919}}, {"atom": "O186", "bonds_angstrom": {"Si125": 1.608, "La5": 2.413, "La25": 2.919}, "bond_angles_degrees": [86.5, 110.0, 153.6]}]}, "near_atoms_in_HSE06_angstrom": {"start": {"H197": [1.14, -0.47, -0.35], "H196": [-0.49, 0.26, 0.36], "O186": [1.5, -1.35, -0.25], "Si110": [0.04, 0.45, 1.76], "O165": [0.58, -1.04, 2.14], "O78": [1.29, 1.45, 1.59], "La25": [-1.21, -2.35, -0.92], "Si125": [1.29, -2.21, 1.22], "La7": [-1.45, 2.29, -1.03], "O166": [-2.62, -0.39, -1.34], "O162": [-1.21, 1.01, 2.58], "O187": [1.3, 3.09, -0.51], "Si106": [2.19, 2.52, 0.72], "O177": [-0.83, 1.53, -2.93], "O140": [0.36, -3.39, 0.76], "O74": [-0.58, -1.82, -2.92], "O151": [-3.39, 1.48, 0.24], "La5": [3.94, -0.63, -0.45], "O48": [2.93, 0.15, -2.38], "O181": [3.52, 1.84, 0.13], "Si94": [-3.91, 0.19, -0.56], "O183": [2.8, -2.64, 1.66], "Si113": [-2.23, 2.08, 3.3], "O185": [-3.21, -2.59, 1.83], "O84": [-1.2, 4.47, 0.24], "O64": [-3.55, -3.19, -0.63], "O167": [-0.95, -4.49, -1.78], "O70": [-3.27, 3.37, -2.02], "O190": [4.45, -2.24, -1.81], "O77": [2.52, -0.17, 4.67], "Si120": [-2.28, 4.67, 1.44]}, "top, those over 0.1 Å from the start": {"H197": [0.0, 0.0, 0.0], "H196": [-0.74, 0.19, 0.14], "O186": [1.44, -1.22, -0.1], "Si110": [0.28, 0.43, 2.23], "O165": [0.6, -1.1, 2.3], "O78": [1.36, 1.44, 1.72], "O187": [1.22, 3.08, -0.41], "La5": [3.74, -0.61, -0.47]}, "end, those over 0.1 Å from the start": {"H197": [0.0, 0.0, 0.0], "H196": [-0.74, 0.19, 0.14], "O186": [1.44, -1.22, -0.1], "Si110": [0.28, 0.43, 2.23], "O165": [0.6, -1.1, 2.3], "O78": [1.36, 1.44, 1.72], "O187": [1.22, 3.08, -0.41], "La5": [3.74, -0.61, -0.47]}}, "other_routes_in_r²SCAN": ["Its top lies 0.15 eV over the given one's.", "Its top lies 0.34 eV over the given one's."], "run_times": ["r²SCAN relaxation in our DFT code (195 atoms): 94 s on 16 vCPUs (AMD EPYC).", "r²SCAN single point with a search for lower states in our DFT code, 3 runs (195 to 196 atoms): 114 to 158 s each on 16 vCPUs (AMD EPYC, Intel Xeon).", "sketches of the reaction's routes from a model of springs: 5 s on 2 vCPUs (AMD EPYC).", "searches for saddles and their ends with a learned potential, and not DFT (196 atoms): 88 s on one shared H100.", "r²SCAN single point in our DFT code, 4 runs (196 atoms): 47 to 355 s each on 16 vCPUs (AMD EPYC, Intel Xeon).", "r²SCAN relaxation of a reaction's end in our DFT code, 9 runs (196 atoms): 92 to 449 s each on 16 vCPUs (AMD EPYC, AMD EPYC 9755, Intel Xeon).", "r²SCAN elastic band in our DFT code, 3 runs (196 atoms): 644 to 2,306 s each on 16 vCPUs (AMD EPYC, Intel Xeon Platinum 8488C).", "HSE06 relaxation in our DFT code (195 atoms): 438 s on 16 vCPUs (AMD EPYC).", "HSE06 single point with a search for lower states in our DFT code (195 atoms): 28 s on one H200.", "HSE06 relaxation of a reaction's end in our DFT code, 3 runs (196 atoms): 552 to 1,270 s each on 16 vCPUs (AMD EPYC, Intel Xeon).", "HSE06 elastic band in our DFT code (196 atoms): 2,162 s on 32 vCPUs (Intel Xeon).", "HSE06 single point with a search for lower states in our DFT code, 2 runs (196 atoms): 30 to 31 s each on one H100.", "HISS single point with a search for lower states in our DFT code, 2 runs (196 atoms): 45 s each on one H100.", "HISS single point with a search for lower states in our DFT code (195 atoms): 43 s on one H200.", "r²SCAN displacements of hydrogen in our DFT code, 2 runs (196 atoms): 264 to 505 s each on 16 vCPUs (AMD EPYC, Intel Xeon)."]}